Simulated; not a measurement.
{"formula": "LaY7O12", "space_group": "C2/c", "property": "point defect", "of": {"defect": "Mg on La's site"}, "method": {"name": "HSE06 supercell at one k-point, with the atoms held where r²SCAN left them after a search in PBEsol, and corrected for its size", "program": "VASP 6.6.1, with our DFT code for the band gap and the permittivities, and pydefect 0.10.1 for the correction", "known_error": "Only two deep acceptors' levels were checked, which were 0.06 and 0.13 eV deeper than measured; it binds localised holes less deeply than our study in r²SCAN, by up to 2 eV in the widest gaps."}, "notes": ["Charges from +1 to −1 were calculated, in a supercell of 80 atoms whose images lie 10.7 Å apart. There, at one mean-value k-point, away from Γ, VASP relaxed seven defect structures with PBEsol, and then, with r²SCAN, the best at each charge that the defect held. A relaxation stops, often at its first step in the second functional, once it is predicted to gain under 4 meV more in the first or 8 meV in the second, and that gain is counted. One that runs out of steps may have up to 50 meV left. The size correction (after Kumagai and Oba) uses a static permittivity of 13.7 to 13.8 by axis.", "The remaining notes are on the crystal's structure and ground state.", "The gap in r²SCAN is typically 20 to 30% too narrow, by our tests."], "caution": "Some of these results are doubtful; see the notes after them.", "structure": {"cell": {"a": 15.083, "b": 10.706, "c": 10.697, "beta": 134.75}, "sites": [["La", "4a", 0, 0, 0], ["Y", "4b", 0, 0.5, 0], ["Y", "4e", 0, 0.2235, 0.25], ["Y", "4e", 0, 0.7151, 0.25], ["Y", "8f", 0.2194, 0.2513, 0.721], ["Y", "8f", 0.2463, 0.4982, 0.5269], ["O", "8f", 0.0967, 0.3718, 0.4577], ["O", "8f", 0.1067, 0.1333, 0.7555], ["O", "8f", 0.1278, 0.3584, 0.0296], ["O", "8f", 0.1333, 0.1453, 0.2381], ["O", "8f", 0.1407, 0.404, 0.7699], ["O", "8f", 0.1463, 0.107, 0.5146]], "relaxed_in": "r²SCAN", "starting_structure": "an ordered model of a disordered alloy, made by putting other elements into a structure from the Materials Project or the Crystallography Open Database and relaxing it with the learned potential PET-OMat"}, "values": {"host_band_gap_eV": 5.57, "stable_charges": [1, -1], "transition_levels": [{"charges": "+1/-1", "above_valence_band_eV": 0.9, "below_conduction_band_eV": 4.67}]}, "ground_state": {"method": "r²SCAN", "program": "our DFT code", "energy_above_hull_meV_per_atom": 13, "magnetic_order": "none"}, "notes_on_the_results": {"notes": ["VASP then ran HSE06 on three of the defect's structures and on the perfect cell, with the atoms held. Those are the states that were stable in r²SCAN or might become so, and the hybrid hasn't tested any other charge. The valence-band top is the perfect cell's highest level, moved by r²SCAN's step from its k-point to the true top, and the gap of 5.6 eV is HSE06's by our DFT code.", "As the Fermi level rises through the gap, the defect's charge goes from +1 to −1. (+1/−1) lies 0.90 eV above the valence-band top and 4.67 eV below the conduction-band bottom. It takes more than one electron at once (negative U), and there the charge 0 lies 0.16 eV higher.", "Counting from the valence-band top, the study from r²SCAN's energies, in the same gap, has (+1/0) unsettled at 0.50 eV; (0/−1) at 1.09 eV. That study's energy at a charge of 0 isn't plain r²SCAN's, whose self-interaction tends to spread a carrier. The trapped hole's energy is taken from its orbital, as calculated in the same structure without that carrier.", "At a charge of −1, it has 6 O at 2.22 to 2.31 Å, where La had 6 O at 2.39 to 2.43 Å. At a charge of +1, it has 6 O at 2.02 to 2.40 Å, where La had 6 O at 2.39 to 2.43 Å, and lies 0.3 Å off the site, and 2 O atoms have moved 0.8 Å towards the defect's site.", "At a charge of +1, HSE06 leaves a force of 0.9 eV/Å, net of any in the perfect cell, on an atom, so that state might gain up to some tenths of an eV by relaxing. With self-interaction taken out, the study in r²SCAN traps a hole 1.09 eV from the valence-band top, at a charge of 0. Methods can differ by half an eV or more on such a carrier, even on one structure.", "Much of the conduction-band bottom lies on La, whose 4f levels r²SCAN misplaces, so the defect's levels are less sure than usual.", "Places off the site weren't searched at a charge of −1, and so small an ion may lie lower at one. This Mg has no valence electron left to give once the defect's charge is −1, so at +1 the further holes are on the host's atoms, some of which may have formed a new bond. Only the nearest neighbours are listed, so longer bonds may be left out.", "HSE06 often makes so wide a gap too narrow, by a few tenths of an eV or, in the widest, by over 2 eV, so levels may lie further from one edge or both than is given, and one just inside the true gap may be missed."]}, "run_times": {"this_property": ["Our DFT code, r²SCAN single point (40 atoms, 24 k-points): 9 s on 16 vCPUs (AMD EPYC).", "Our DFT code, HSE06 single point with band energies (40 atoms, 2×2×2 k-mesh, bands at 3 k-points): 4.6 min on 16 vCPUs (AMD EPYC).", "Our DFT code, r²SCAN single point with band energies (40 atoms, 32 k-points, bands at 4 k-points): 17 s on 16 vCPUs (AMD EPYC).", "Our DFT code, r²SCAN DFPT Γ-point phonons, permittivity and Born charges with their ground state (40 atoms, 24 k-points, further k-points of its own for the field's response): 3.0 min on 16 vCPUs (AMD EPYC).", "pydefect, finite-size charge corrections, 15 runs: 2 to 4 s each on 4 vCPUs (AMD EPYC), summing to 45 s.", "Its runs, timed or not, include those on the perfect crystal, and the semilocal search for the defect's structures."]}}